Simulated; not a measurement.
{"formula": "Sr2CoWO6", "space_group": "P-1", "property": "magnetic ground state among collinear orders", "method": {"name": "r²SCAN+U (U = 2.3 eV on Co and 3 eV on W)", "program": "dft", "known_error": "On oxides and halides with a U in our tests, it told rightly whether a magnet has a net moment or is an antiferromagnet in 158 of 184, missed measured ordered moments by 0.3 μB on average, and gave an order to 10 of 11 that really have none."}, "notes": ["The moments are spins alone, and a site's is that within a sphere whose radius is about 0.4 of its atom's shortest bond.", "The values with spin–orbit coupling rest on a further run, with no atom moved and the spins started along c. All the others leave it out.", "The crystal's structure is within 0.1 Å of space group C2/m.", "In our tests on oxides, the gap in r²SCAN with a U missed measured ones by 0.5 eV on average, and was about as often too wide as too narrow.", "With a U, an order of the d orbitals can distort a crystal far more than it really does."], "caution": "Some of these results are doubtful; see the notes after them.", "structure": {"cell": {"a": 5.596, "b": 5.601, "c": 5.608, "alpha": 119.5, "beta": 90.39, "gamma": 119.94}, "sites": [["Sr", "2i", 0.2516, 0.4984, 0.7462], ["Co", "1a", 0, 0, 0], ["W", "1f", 0.5, 0, 0.5], ["O", "2i", 0.2246, 0.9923, 0.7034], ["O", "2i", 0.2664, 0.9486, 0.2037], ["O", "2i", 0.2894, 0.5213, 0.288]], "relaxed_in": "r²SCAN+U (U = 2.3 eV on Co and 3 eV on W)", "starting_structure": "a calculated one from the Materials Project"}, "values": {"magnetic_order": "antiferromagnetic", "kind_of_order_is_decided_in_this_method": true, "net_moment_μB_per_formula_unit": 0.0, "site_moments_μB": {"Co": [2.62, -2.62]}, "with_spin_orbit": {"sizes_of_spin_moments_μB": {"Co": 2.62}}, "without_it_on_the_same_k_points": {"sizes_of_spin_moments_μB": {"Co": 2.62}}, "list_of_orders": [{"order": "the ground state's order (spins opposed in 2/5 of the Co–Co pairs at 5.60 Å and all at 5.65 Å)", "energy_meV_per_magnetic_atom": -9.1}, {"order": "spins opposed in 3/5 of the Co–Co pairs at 5.60 Å and none at 5.65 Å", "energy_meV_per_magnetic_atom": -8.9}, {"order": "spins opposed in 4/5 of the Co–Co pairs at 5.60 Å and none at 5.65 Å", "energy_meV_per_magnetic_atom": -0.9}, {"order": "spins opposed in 3/5 of the Co–Co pairs at 5.60 Å and all at 5.65 Å", "energy_meV_per_magnetic_atom": -0.8}, {"order": "parallel spins", "energy_meV_per_magnetic_atom": 0}]}, "ground_state": {"method": "r²SCAN+U", "program": "dft", "energy_above_hull_meV_per_atom": 0}, "notes_on_the_results": {"notes": ["By their coarse meshes of k-points, the list's energies can be several meV off.", "The crystal's relaxation began in space group I4/m with 10 atoms in the primitive cell, and didn't keep that symmetry.", "Spins are opposed in 2/5 of the Co–Co pairs at 5.60 Å and in all at 5.65 Å. The spins form alternating (001) layers, 4.6 Å apart.", "This is the lowest state found from nine collinear starts. The list's distances and energies, per Co, are from rougher runs with fewer k-points, on the structure relaxed from parallel spins. With the two compared states relaxed and with the full k-points, this state lies 8.9 meV per Co below parallel spins. The list leaves out the state without moments, which lies at +2212.", "The electrons with a U may settle in several states, and this is the lowest that a search found in this cell. The orbitals with a U have less symmetry than the starting structure, and the atoms were free to follow. A run that starts from free atoms' orbitals, with high parallel spins, ends instead in another insulating state. Before DFT's relaxation, which may have begun from a structure that a learned potential had relaxed, that lies 12 meV per atom above the lowest state that a search of the orbitals finds."]}}